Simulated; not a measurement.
{"formula": "ScWB4", "space_group": "Immm", "property": "Bader charges", "method": {"name": "r²SCAN, with Bader's analysis of the density", "program": "our DFT code", "known_error": "In our tests on over 100 crystals, our DFT code's and VASP's mean charges of an element differed by 0.01 e in the median, and by about 0.3 e at most, in perchlorates, where our DFT code's match a calculation with all the electrons."}, "notes": ["A Bader charge is not an oxidation state: in a salt it's usually smaller, and in an alloy it also counts how the atoms share the space.", "Our own script averages the atoms' charges, and gives any maximum of the density on a bond between two like atoms of a non-metal or metalloid to those atoms.", "Electrons between the atoms, as in an electride, count as an atom's unless the density has a maximum there.", "The values leave out spin–orbit coupling."], "structure": {"cell": {"a": 3.08, "b": 5.298, "c": 6.658}, "sites": [["Sc", "2a", 0, 0, 0], ["W", "2c", 0.5, 0.5, 0], ["B", "8l", 0, 0.3357, 0.2516]], "relaxed_in": "r²SCAN", "starting_structure": "a calculated one, made by putting other elements into a structure from the Materials Project or the Crystallography Open Database and relaxing it with the learned potential PET-OMat"}, "values": {"mean_charges_e": {"Sc": 1.55, "W": 1.08, "B": -0.66}, "mean_basin_volumes_Å3": {"Sc": 8.4, "W": 13.0, "B": 8.2}}, "ground_state": {"method": "r²SCAN", "program": "our DFT code", "energy_above_hull_meV_per_atom": 58, "magnetic_order": "none"}, "run_times": {"this_property": ["Our DFT code, r²SCAN single point with Bader charges (6 atoms, 1,728 k-points): 15 s on 4 vCPUs (AMD EPYC)."]}}